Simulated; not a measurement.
{"formula": "Ba2SrNpO6", "space_group": "P2_1/c", "property": "orbital make-up of the electronic states", "method": {"name": "r²SCAN+U (U = 1 eV on Np), with Löwdin's projections of the states", "program": "dft", "known_error": "We haven't tested it with a U on an f shell, and without a U another choice of orbitals often changes a share by 10 to 60% of itself, and typically moves a centre by 0.1 eV, or by 0.3 for an early metal's d and 0.7 for a metal's p."}, "notes": ["The DFT code projects the states on free atoms' orbitals, made orthogonal by Löwdin's method, and our own script averages over energy, so counts and shares are approximate.", "A shell's centre is the mean energy of the middle 80% of its filled states, over all its element's atoms, and its marks are the means around their 10% and 90% points. Its count includes its share of the bonds, so a formally empty shell has one too.", "What a shell has below the lowest energy that is counted, as in the 2s bands of N, O and F, is left out, so its count can be short.", "Energies are from the valence-band top, and states are counted down to −12 eV, or −17 for Ba 5p. A shell may have gaps between its marks, so its centre is a mean and needn't be a level. Weight in a distant band can pull a mark far out, and the centre too.", "The U lowers the filled states of the shell that it acts on and raises the empty ones, so these figures depend on its size.", "In reality the 5f states of Np are much changed by spin–orbit coupling and by correlation, which are left out, so their figures are only a rough guide.", "The shares of the highest filled and the lowest empty state are means over any states that are degenerate with them. Those within 0.3 eV can differ, since a flatter band nearby can outweigh that state.", "The rest of the states lies in shells that aren't named, such as most elements' outer s, or in no orbital, as between the atoms. Most metals' empty p shells aren't projected on, so their neighbours' counts and shares take in part of that weight.", "The empty d shells of Ba and Sr are projected on for the shares, and not for the counts.", "The d shells of Ba, Sr and Np are wide enough to take in part of the neighbours' states, so their weight in the filled states can be too high.", "These states are calculated without spin–orbit coupling, which would split Ba 5p.", "The remaining notes are on the crystal's structure and ground state.", "The ground state's moments on neptunium are the spins alone, without the orbital moments that spin–orbit coupling brings. The real moments on neptunium, and their order, may be quite different, or they may vanish.", "With spin–orbit coupling a gap in r²SCAN+U is usually too narrow, so it needn't be nearer the real one than the gap without.", "r²SCAN+U can choose the wrong magnetic order, or give one to a crystal that really has none."], "caution": "The crystal's structure or ground state is in some doubt; see the notes after the results.", "structure": {"cell": {"a": 6.236, "b": 6.271, "c": 10.767, "beta": 125.05}, "sites": [["Ba", "4e", 0.2575, 0.0322, 0.7495], ["Sr", "2a", 0, 0, 0], ["Np", "2d", 0.5, 0, 0.5], ["O", "4e", 0.1883, 0.0277, 0.2737], ["O", "4e", 0.2794, 0.6927, 0.0419], ["O", "4e", 0.3606, 0.2356, 0.0503]], "relaxed_in": "r²SCAN+U (U = 1 eV on Np)", "starting_structure": "a calculated one from the Alexandria database"}, "values": {"filled_shells": {"Ba 5p": {"electrons_per_atom": 5.9, "centre_eV": -10.72, "lower_mark_eV": -10.9, "upper_mark_eV": -10.1}, "Np 6d": {"electrons_per_atom": 1.8, "centre_eV": -2.67, "lower_mark_eV": -4.6, "upper_mark_eV": -2.3}, "Np 5f": {"electrons_per_atom": 3.6, "centre_eV": -1.08, "lower_mark_eV": -2.0, "upper_mark_eV": 0.0}, "O 2p": {"electrons_per_atom": 4.9, "centre_eV": -1.56, "lower_mark_eV": -2.8, "upper_mark_eV": -0.4}}, "shares_within_0.3_eV_of_the_valence_band_top_percent": {"O 2p": 59, "Np 5f": 33, "Ba 5d": 1, "Sr 4d": 1, "the rest": 6}, "shares_within_0.3_eV_of_the_conduction_band_bottom_percent": {"Np 5f": 86, "O 2p": 10, "Ba 5d": 2, "Sr 4d": 1, "the rest": 1}, "shares_of_the_highest_filled_state_percent": {"Np 5f": 98, "O 2p": 1, "the rest": 1}, "shares_of_the_lowest_empty_state_percent": {"Np 5f": 86, "O 2p": 7, "Sr 4d": 3, "Ba 5d": 3, "the rest": 1}}, "ground_state": {"method": "r²SCAN+U", "program": "dft", "energy_above_hull_meV_per_atom": 0, "magnetic_order": "antiferromagnetic", "kind_of_order_is_decided_in_this_method": false}, "notes_on_the_results": {"notes": ["The highest energy at which Ba 5p holds most of the states is −10.46 eV, and the next band begins 7.20 eV above that.", "The remaining notes are on the crystal's structure and ground state.", "The magnetic order is undecided, since the lowest states are too close to rank with confidence.", "The electrons with a U may settle in several states, and this is the lowest that a search found in this cell.", "The ground state's band edges weren't searched for again with spin–orbit coupling, so its gap with that may be too wide."]}, "run_times": {"this_property": ["r²SCAN+U single point with density of states, 2 runs (40 atoms, 36 k-points, 324-point k-mesh for the density of states, spin-polarised): 2.4 to 2.5 min each on 16 vCPUs (AMD EPYC).", "Of these, the runs added for the analysis of the shells (methods run: r²SCAN+U) used 39 vCPU-minutes.", "Of these, the runs added for the analysis of the band edges (methods run: r²SCAN+U) used 40 vCPU-minutes.", "A calculation may also rest on runs that weren't added for it."]}}